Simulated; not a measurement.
{"formula": "V4Cr2C3S3", "space_group": "C2/c", "property": "relaxed structure and formation energy", "method": {"name": "r²SCAN", "program": "dft", "known_error": "On magnetic metals in our tests, it missed measured formation enthalpies by 0.08 eV per atom and volumes by 2% on average. Its competing phases and elements may have used any of our builds. Put on one zero, their energies agreed within 0.13 meV per atom in nine of ten, but about one magnetic run in fifty ended in another state."}, "notes": ["A learned potential took the relaxation's first steps, and DFT finished it. No distortion of lower symmetry was looked for, except any that an order of spins or orbitals brings, so the crystal may be unstable against one.", "The hull is built from a list of measured and predicted phases of these elements, in the same method. Most of those were relaxed by a learned potential and then loosely by DFT, which in a few left the potential's cell as it was.", "In our tests the cohesive energies of 22 transition metals missed by 0.4 eV per atom on average, and a compound carries its elements' errors in proportion.", "A label such as V1 counts that element's sites, in the structure's order.", "Our list of phases has no other structure of this formula, so none was compared.", "r²SCAN can give a metal moments that are too large, or that the real one lacks, and can choose the wrong order.", "r²SCAN puts the magnetic metals Cr, Fe and Co too low in energy beside many of their compounds, so this crystal's energy above the hull may be too high."], "caution": "Some of these results are doubtful; see the notes after them.", "structure": {"cell": {"a": 9.48, "b": 5.478, "c": 11.08, "beta": 106.65}, "sites": [["V", "8f", 0.1152, 0.0835, 0.095], ["V", "8f", 0.2186, 0.084, 0.405], ["Cr", "8f", 0.052, 0.4167, 0.9059], ["C", "4c", 0.25, 0.25, 0], ["C", "8f", 0.0828, 0.251, 0.5], ["S", "4e", 0, 0.9116, 0.25], ["S", "8f", 0.1639, 0.4193, 0.2495]], "relaxed_in": "r²SCAN", "before_relaxation": {"source": "a calculated one from the Open Quantum Materials Database", "space_group": "C2/c", "cell": {"a": 9.33, "b": 5.37, "c": 11.104, "beta": 106.29}, "sites": [["V", "8f", 0.1152, 0.0853, 0.0953], ["V", "8f", 0.219, 0.0818, 0.4052], ["Cr", "8f", 0.0513, 0.4169, 0.9095], ["C", "4c", 0.25, 0.25, 0], ["C", "8f", 0.0827, 0.2523, 0.4997], ["S", "4e", 0, 0.9095, 0.25], ["S", "8f", 0.1629, 0.4206, 0.2491]]}}, "values": {"formation_energy_eV_per_atom": -0.681, "energy_above_hull_meV_per_atom": 161, "cohesive_energy_eV_per_atom": 5.46, "band_gap_eV": 0.0, "states_at_fermi_level_per_eV_per_atom": 0.15, "unenhanced_sommerfeld_coefficient_mJ_per_K2_per_mol_of_atoms": 0.35, "density_g_per_cm3": 5.3, "volume_Å3_per_atom": 11.49, "magnetic_order": "antiferromagnetic", "kind_of_order_is_decided_in_this_method": true, "net_moment_μB_per_formula_unit": 0.0, "dimensions_of_bonding": 3, "is_polar": false, "nearest_neighbours_Å": {"Cr–C": 2.08, "V–C": 2.08, "Cr–S": 2.44}, "neighbours": {"V1 and V2": "3 C at 2.08 to 2.09 Å, 3 S at 2.47 Å, 4 Cr (1 at 2.71 and 3 at 3.16 to 3.17 Å) and 6 V (2 at 2.72 and 4 at 3.16 to 3.29 Å) [VC₃S₃ octahedron, angles 80 to 99°]", "Cr": "3 C at 2.08 Å, 3 S (2 at 2.44 and 1 at 2.45 Å), 1 Cr at 2.71 Å and 8 V (2 at 2.71, 5 at 3.16 and 1 at 3.17 Å) [CrC₃S₃ octahedron, angles 79 to 99°]", "C1": "2 Cr at 2.08 Å and 4 V (2 at 2.08 and 2 at 2.09 Å)", "C2": "2 Cr at 2.08 Å and 4 V (2 at 2.08 and 2 at 2.09 Å)", "S1 and S2": "2 Cr at 2.44 to 2.45 Å and 4 V at 2.47 Å"}, "lowest_mixture_of_other_formulas": [{"formula": "V6C5", "space_group": "P3_112", "share_of_atoms": 0.55, "formation_energy_eV_per_atom": -0.662, "structure_is_from": "the Materials Project"}, {"formula": "Cr2VS4", "space_group": "C2/m", "share_of_atoms": 0.233, "formation_energy_eV_per_atom": -1.156, "structure_is_from": "the Materials Project"}, {"formula": "Cr5S6", "space_group": "P-31c", "share_of_atoms": 0.214, "formation_energy_eV_per_atom": -0.976, "structure_is_from": "the Materials Project"}, {"formula": "Cr", "share_of_atoms": 0.003}], "energy_above_that_mixture_meV_per_atom": 161}, "notes_on_the_results": {"notes": ["The states at the Fermi level are averaged over about 0.1 eV. Its bands overlap so little that this average may be what gives it most of them, so they and the Sommerfeld coefficient are only rough.", "Through its 3 C and 3 S, each V shares a face with 1 V, edges with 5 V and 4 Cr, and corners with 5 V (V–C/S–V 135 to 180°) and 4 Cr. Through its 3 C and 3 S, Cr shares a face with 1 Cr, edges with 8 V and 1 Cr, and corners with 8 V and 1 Cr (Cr–C–Cr 180°).", "The formation energy is relative to bcc V, antiferromagnetic bcc Cr, graphite and orthorhombic S₈.", "It has no gap, as the valence and conduction bands overlap, by at least 0.15 eV.", "Its bands, in r²SCAN, touch or overlap only slightly, and that functional can close a real gap."]}, "run_times": {"relaxation_and_ground_state": ["The learned potential PET-OMat, first guess at the structure, which DFT may not use (24 atoms): 9 s on 4 vCPUs (AMD EPYC).", "r²SCAN single point, 31 runs: from 8 s (24 atoms, 50 k-points, spin-polarised) to 2.9 min (24 atoms, 192 k-points, spin-polarised, light settings) on 16 vCPUs, summing to 33 min.", "r²SCAN relaxation, 6 runs (spin-polarised): from 1.7 min (24 atoms, 144 k-points, 7 steps) to 4.2 min (24 atoms, 144 k-points, 14 steps) on 16 vCPUs (Intel Xeon), summing to 16 min.", "r²SCAN single point, 3 runs (24 atoms, spin-polarised): from 60 s (42 k-points) to 1.7 min (192 k-points, light settings) on 16 vCPUs, summing to 3.7 min.", "r²SCAN single point with band energies, 2 runs (24 atoms, 324 k-points, spin-polarised): 2.2 min (bands at 13 k-points) and 4.7 min (bands at 219 k-points) on 16 vCPUs (Intel Xeon).", "Together these used 16 vCPU-hours."]}}